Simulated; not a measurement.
{"material": "amorphous Na₂Si₂O₅", "defect": "Ti in place of Si", "method": "These results are calculated by density functional theory, in the hybrid HSE06 unless a key names another functional. The film is modelled by 6 periodic cells, with no surface, which were chosen from 8 for a low energy, a wide gap and few dangling bonds. First the learned potential PET-MAD-S 1.6 quenched them from the melt at about 70 K/ps, with springs to keep hot anions from pairing. r²SCAN then aged each by keeping whichever of over 100 local disturbances lowered it, and r²SCAN+rVV10 relaxed it to zero stress. Plain r²SCAN then relaxed its atoms once more. Each site is a random Si atom of a cell. The film only relaxes about the defect, and isn't melted or annealed with it, so an impurity that was there during growth may be bonded otherwise. Our plane-wave PAW DFT code relaxed each charge at fixed volume and spin, first in r²SCAN (500 eV) from distorted starts and from the neighbouring charges' structures, and then in HSE06 (450 eV) from the best of those, at the k-point (¼, ¼, ¼), with Γ too for the band edges. Spin–orbit coupling and zero-point motion are left out. Charged cells have Kumagai and Oba's correction, and vertical levels that of Gake et al., both in our own code, with the film's dielectric constants from perturbation theory in r²SCAN, at Γ in one to three of its cells.", "known_error": "In our tests, mostly on vacancies, H and main-group guests in oxides and nitrides, a site's thermodynamic level in HSE06 moved by 0.05 eV in VASP at the same structures (root mean square), by 0.2 in a cell four times as large, and by 0.2 with 60% more starts, which moved a mean of six sites by 0.1. Most hardly moved, and a few by 1 eV or more. Those starts moved HSE06's vertical levels by 0.4 eV, and formation energies in both HSE06 and r²SCAN by 0.2, apart from two sites in Si₃N₄. Where we compared them, HSE06's gaps of such cells lay from about 1.5 eV under measured ones (SiO₂ and AlN) to about 1 over (Nb₂O₅), so whether a level near an edge is in a real film's gap isn't settled.", "check_against_measurements": "In HSE06, eleven vertical levels in amorphous oxides were 0.9 eV from measured absorption, photoemission and detrapping energies (root mean square), which misses our bar of 0.6, though an absorption also has the attraction that these leave out. The error in a change was 1.2 eV, against 2.1 for predicting none. HSE06's thermodynamic levels in two silicate glasses failed against redox potentials in melts: under 80% of pairs were in order, and changes were worse than predicting none. A melt compensates each charge and these cells don't, and the errors follow the defect's charge, by about 1 eV for each unit.", "warnings": ["Some of these results are doubtful; see the notes after them."], "definitions": "A level is the Fermi level at which two relaxed charges are equal in energy, whatever barrier lies between them. A vertical level keeps the atoms of its first charge, and has no attraction between electron and hole. Each method's edges are its own highest filled and lowest empty levels of the same cell with nothing added. They can be tail states, and they and the film's own traps can lie on the miscoordinated atoms that a fast quench leaves. U is the level at which a charge gains an electron less that at which it loses one. It is given only at sites where every carrier is on or beside the defect, and the spin on the Ti changes in both steps with no bond between anions made or broken, so its mean needn't be the difference of the mean levels. A carrier counts as spread if under about half of it lies in a sphere of 15 atoms' volume. So small a cell can't hold a shallow, hydrogen-like state. A state with no unpaired electron is spin-restricted. Each method has its own state of each charge, which is the lowest that it found, except that one with a spread carrier has to be 0.7 eV lower to count, and one with a carrier trapped elsewhere 0.5 eV. Charges that weren't tried can be lower, as the film itself can trap further carriers. A bond is any contact within 0.45 Å of the covalent radii's sum that no third atom bridges at over 80°. Formation energies have the Fermi level at the method's own valence edge, and exchange atoms with ω-Ti and Si. They leave out what the glass itself gained, where undoing the defect shows a gain. If the Ti held all the change, its formal valence would be the charge plus 4. An atom's spin or share is that in its Voronoi cell.", "charges_tried": ["+1", "0", "−1", "−2"], "site": "1 of 6", "place_angstrom": [2.09, 9.58, 3.62], "bonds_of_the_Si_that_was_there_in_r2scan": "O at 1.57, O at 1.65, O at 1.66, O at 1.67 Å", "the_host_cells_atoms_by_number_of_bonds_in_r2scan": {"Na": {"3": 1, "4": 3, "5": 14, "6": 6}, "O": {"2": 11, "3": 17, "4": 27, "5": 4, "6": 1}, "Si": {"4": 24}}, "structure_before_relaxing_made_from_the_r2scan_host": {"lattice_angstrom": [[12.011, 0.877, -0.035], [0.851, 10.772, -0.012], [-0.029, -0.018, 11.236]], "positions_angstrom": {"Na1": [7.62, 5.84, 0.8], "Na2": [4.38, 6.25, 11.84], "Na3": [0.44, 5.68, 6.76], "Na4": [9.49, 5.07, 7.86], "Na5": [1.37, 4.68, 10.1], "Na6": [3.37, 4.4, 6.81], "Na7": [8.81, 5.29, 3.95], "Na8": [2.99, 1.57, 0.55], "Na9": [11.95, 12.07, 7.56], "Na10": [4.65, 8.24, 6.2], "Na11": [1.61, 8.76, 6.43], "Na12": [2.65, 6.57, 4.48], "Na13": [12.1, 2.17, -1.08], "Na14": [5.91, 3.42, 10.38], "Na15": [7.43, 7.71, 9.42], "Na16": [8.22, 2.58, 5.24], "Na17": [9.99, 9.94, 6.75], "Na18": [7.41, 7.35, 6.47], "Na19": [9.39, 4.0, -0.16], "Na20": [5.84, 5.14, 4.78], "Na21": [8.21, 1.32, 0.25], "Na22": [3.17, 0.9, 8.67], "Na23": [13.35, 8.02, 1.17], "Na24": [2.75, 2.25, 4.67], "O25": [2.9, 6.75, 6.87], "O26": [1.02, 2.99, 0.22], "O27": [11.37, 6.9, 0.41], "O28": [0.86, 3.0, 5.67], "O29": [11.98, 9.86, 7.82], "O30": [2.44, 3.03, 2.46], "O31": [2.97, 10.06, 2.32], "O32": [6.03, 1.63, 2.39], "O33": [4.93, 4.0, 1.95], "O34": [5.46, 0.33, 7.29], "O35": [7.12, 3.8, 3.55], "O36": [1.44, 3.99, 8.05], "O37": [7.44, 8.08, 2.08], "O38": [8.1, 9.16, 7.69], "O39": [4.92, 1.45, 10.61], "O40": [9.59, 5.55, 1.85], "O41": [5.16, 1.25, 4.84], "O42": [7.55, 5.03, 6.58], "O43": [-0.01, 1.89, 2.36], "O44": [8.94, 8.11, 11.31], "O45": [8.95, 1.47, 7.12], "O46": [3.0, 8.96, 4.74], "O47": [6.07, 5.99, 10.39], "O48": [7.32, 3.4, 0.89], "O49": [5.43, 4.53, 8.25], "O50": [5.05, 10.17, 0.7], "O51": [12.51, 8.03, 5.18], "O52": [4.84, 8.09, 2.28], "O53": [6.32, 9.97, 3.37], "O54": [1.2, 10.86, 4.17], "O55": [10.55, 5.5, 5.42], "O56": [10.64, 9.71, 4.36], "O57": [11.06, 7.59, 2.88], "O58": [12.94, 9.41, 2.99], "O59": [3.64, 6.04, 9.37], "O60": [7.41, 0.73, 9.11], "O61": [3.64, 2.17, 6.77], "O62": [1.14, 6.76, 8.88], "O63": [2.75, 10.77, 10.45], "O64": [0.85, 8.82, 10.41], "O65": [2.97, 8.58, 8.86], "O66": [9.48, 9.9, 2.0], "O67": [9.66, 1.99, 9.76], "O68": [7.73, 3.33, 8.65], "O69": [10.6, 2.93, 4.62], "O70": [3.7, 4.48, 4.32], "O71": [10.75, 8.28, 9.52], "O72": [2.85, 5.65, 2.03], "O73": [6.28, 7.47, 4.47], "O74": [10.83, 11.92, 2.89], "O75": [7.56, 10.33, 0.49], "O76": [11.12, 3.67, 7.22], "O77": [6.26, 2.77, 6.53], "O78": [9.43, 5.98, 9.9], "O79": [1.09, 1.25, 7.94], "O80": [6.3, 9.84, 9.55], "O81": [3.18, 8.37, 0.29], "O82": [0.23, 4.48, 2.38], "O83": [5.69, 7.16, 7.97], "O84": [7.67, 0.48, 4.11], "Si85": [0.84, 2.69, 7.38], "Si86": [5.29, 6.03, 8.99], "Si87": [8.54, 1.85, 8.61], "Si88": [7.32, 10.38, 8.34], "Si89": [12.15, 8.95, 9.09], "Si90": [4.02, 9.2, 1.42], "Si91": [8.34, 9.1, 1.18], "Si92": [6.07, 0.66, 3.66], "Si93": [2.45, 9.25, 10.28], "Si94": [5.08, 1.65, 6.42], "Si95": [6.21, 8.36, 3.17], "Si96": [0.93, 3.14, 1.79], "Si97": [10.13, 7.22, 10.57], "Si98": [-0.75, 1.09, 3.53], "Si99": [6.15, 10.74, 10.91], "Si100": [11.22, 4.1, 5.61], "Si101": [11.81, 8.59, 3.91], "Si102": [9.86, 10.7, 3.35], "Si103": [6.78, 3.99, 7.48], "Si104": [10.98, 6.28, 1.92], "Si105": [2.73, 7.0, 8.41], "Si106": [6.43, 3.26, 2.22], "Si107": [3.49, 4.37, 2.73], "Ti108": [2.09, 9.58, 3.62]}}, "gap_in_hse06_ev": 5.46, "gap_in_r2scan_ev": 4.35, "levels": [{"charges": "+1/0", "above_valence_edge_in_hse06_ev": 0.59, "below_conduction_edge_in_hse06_ev": 4.87, "above_valence_edge_in_r2scan_ev": -0.12, "notes_on_hse06": ["Here a carrier lies mainly on the film's atoms beyond the defect's first neighbours at charge +1, in a trap that the film has anyway or that the defect made."]}, {"charges": "0/−1", "above_valence_edge_in_hse06_ev": 4.47, "below_conduction_edge_in_hse06_ev": 1.0, "above_valence_edge_in_r2scan_ev": 3.74}, {"charges": "−1/−2", "above_valence_edge_in_hse06_ev": 5.92, "below_conduction_edge_in_hse06_ev": -0.46, "above_valence_edge_in_r2scan_ev": 4.81, "notes_on_hse06": ["Here it lies above the conduction edge, so charge −2 is at best metastable."]}], "vertical_levels": [{"from_charge": "0", "to_charge": "−1", "above_valence_edge_in_hse06_ev": 6.04, "below_conduction_edge_in_hse06_ev": -0.58, "notes_on_hse06": ["Here it lies within the conduction band."]}, {"from_charge": "−1", "to_charge": "0", "above_valence_edge_in_hse06_ev": 2.84, "below_conduction_edge_in_hse06_ev": 2.62}, {"from_charge": "−2", "to_charge": "−1", "above_valence_edge_in_hse06_ev": 1.79, "below_conduction_edge_in_hse06_ev": 3.67}], "u_by_charge_in_hse06_ev": {"−1": 1.45}, "states_in_hse06": [{"charge": "+1", "unpaired_electrons": 1, "carriers": "some trapped elsewhere in the film", "lowest_of_the_charges_tried_at_fermi_levels": "below 0.59 eV", "formation_energy_in_r2scan_ev": -0.59, "correction_included_in_hse06_ev": 0.32, "bonds_of_the_added_Ti": "O at 1.68, O at 1.86, O at 1.86, O at 1.90 Å", "atoms_with_most_spin": [{"atom": "O35", "spin": 0.62, "from_the_added_atom_angstrom": 7.2, "bonds": "Si at 1.64, Na at 2.34, Na at 2.50 Å"}, {"atom": "O48", "spin": 0.37, "from_the_added_atom_angstrom": 7.4, "bonds": "Si at 1.60, Na at 2.32, Na at 2.35, Na at 2.42 Å"}], "unpaired_electrons_tried_in_either_method": [1], "starts": {"HSE06": 3, "r²SCAN": 13}, "largest_force_ev_per_angstrom": 0.018, "relaxed_positions_of_atoms_that_moved_over_0.15_angstrom": {"Na1": [7.96, 5.3, 0.41], "Na2": [4.49, 6.2, 11.74], "Na3": [0.41, 5.81, 6.95], "Na4": [9.3, 5.41, 7.68], "Na5": [1.58, 4.65, 10.5], "Na6": [3.32, 4.39, 7.34], "Na7": [8.64, 5.76, 4.13], "Na8": [3.14, 1.36, 0.8], "Na9": [12.1, 12.04, 7.13], "Na10": [4.64, 8.69, 6.76], "Na12": [2.61, 6.52, 4.69], "Na13": [12.11, 1.77, -1.14], "Na14": [6.08, 3.27, 10.13], "Na16": [8.25, 2.51, 5.08], "Na18": [7.31, 7.39, 6.35], "Na19": [10.61, 4.11, -1.25], "Na20": [5.65, 5.13, 4.53], "Na21": [8.65, 1.41, 0.23], "Na22": [3.14, 1.17, 8.78], "Na24": [2.62, 2.63, 4.74], "O26": [0.45, 2.86, 0.17], "O28": [0.78, 3.31, 5.9], "O30": [2.17, 2.9, 2.28], "O31": [3.3, 10.11, 2.26], "O32": [5.64, 1.3, 2.35], "O33": [4.63, 3.64, 1.66], "O34": [5.34, 0.28, 7.2], "O35": [6.82, 3.52, 3.3], "O36": [1.34, 4.06, 8.37], "O37": [7.56, 8.46, 2.1], "O38": [8.1, 9.2, 7.54], "O40": [9.4, 5.65, 2.01], "O41": [5.0, 1.27, 4.8], "O42": [7.46, 5.01, 6.28], "O43": [-0.17, 1.7, 2.45], "O45": [9.08, 1.44, 6.93], "O47": [6.2, 5.82, 10.33], "O48": [7.17, 3.09, 0.95], "O49": [5.52, 4.5, 8.13], "O50": [5.37, 9.95, 0.63], "O52": [4.96, 7.93, 2.23], "O53": [6.05, 9.75, 3.72], "O54": [1.03, 10.99, 4.54], "O55": [10.44, 5.75, 5.65], "O60": [7.39, 0.86, 8.84], "O62": [1.26, 6.85, 9.06], "O63": [3.01, 10.79, 10.45], "O64": [1.02, 9.02, 10.42], "O65": [3.15, 8.59, 8.88], "O66": [9.67, 10.08, 1.92], "O67": [9.72, 1.96, 9.58], "O68": [7.88, 3.39, 8.39], "O69": [10.57, 3.23, 4.73], "O70": [3.5, 4.62, 3.85], "O71": [10.89, 8.43, 9.68], "O72": [2.65, 5.35, 1.32], "O73": [6.6, 7.15, 4.22], "O74": [10.61, 12.06, 3.32], "O75": [7.81, 10.53, 0.33], "O76": [11.02, 3.86, 7.39], "O78": [9.52, 6.12, 9.8], "O79": [1.02, 1.37, 7.99], "O80": [6.43, 9.88, 9.47], "O82": [0.01, 4.31, 2.43], "O84": [7.45, 0.32, 4.02], "Si85": [0.72, 2.85, 7.57], "Si87": [8.64, 1.87, 8.39], "Si88": [7.34, 10.42, 8.19], "Si89": [12.28, 9.06, 9.18], "Si90": [4.24, 9.13, 1.38], "Si91": [8.49, 9.29, 1.11], "Si92": [5.84, 0.45, 3.71], "Si93": [2.65, 9.28, 10.29], "Si95": [6.32, 8.25, 3.14], "Si96": [0.59, 2.97, 1.73], "Si98": [-0.88, 1.19, 3.79], "Si99": [6.31, 10.75, 10.84], "Si100": [11.14, 4.36, 5.78], "Si103": [6.82, 3.96, 7.27], "Si104": [10.84, 6.24, 2.0], "Si106": [6.01, 2.87, 2.03], "Si107": [3.2, 4.25, 2.33], "Ti108": [2.14, 9.73, 3.67]}}, {"charge": "0", "unpaired_electrons": 0, "lowest_of_the_charges_tried_at_fermi_levels": "above 0.59 eV and below 4.47 eV", "formation_energy_in_r2scan_ev": -0.7, "bonds_of_the_added_Ti": "O at 1.67, O at 1.85, O at 1.87, O at 1.89 Å", "unpaired_electrons_tried_in_either_method": [0], "starts": {"HSE06": 2, "r²SCAN": 10}, "largest_force_ev_per_angstrom": 0.026, "relaxed_positions_of_atoms_that_moved_over_0.15_angstrom": {"Na1": [7.81, 5.51, 0.56], "Na2": [4.49, 6.27, 11.72], "Na3": [0.36, 5.78, 6.95], "Na5": [1.46, 4.64, 10.46], "Na6": [3.35, 4.39, 7.4], "Na8": [3.16, 1.4, 0.74], "Na9": [12.04, 12.04, 7.23], "Na12": [2.5, 6.49, 4.68], "Na13": [12.08, 1.99, -1.17], "Na14": [5.97, 3.32, 10.29], "Na18": [7.52, 7.32, 6.36], "Na19": [10.08, 3.99, -0.26], "Na20": [5.65, 5.16, 4.59], "Na21": [8.34, 1.38, 0.19], "Na24": [2.69, 2.68, 4.71], "O26": [0.42, 2.92, 0.28], "O27": [11.37, 6.9, 0.57], "O28": [0.78, 3.24, 5.84], "O30": [2.32, 2.93, 2.25], "O31": [3.18, 10.14, 2.25], "O32": [5.86, 1.55, 2.36], "O33": [4.83, 3.87, 1.71], "O35": [6.93, 3.76, 3.47], "O36": [1.35, 4.02, 8.31], "O37": [7.5, 8.26, 2.14], "O38": [8.12, 9.2, 7.54], "O42": [7.53, 5.0, 6.43], "O43": [-0.02, 1.76, 2.58], "O47": [6.2, 6.01, 10.32], "O48": [7.27, 3.26, 0.85], "O50": [5.24, 10.0, 0.6], "O53": [6.09, 9.95, 3.45], "O54": [0.96, 10.92, 4.58], "O55": [10.44, 5.68, 5.66], "O57": [10.92, 7.48, 3.06], "O58": [12.8, 9.33, 2.99], "O60": [7.41, 0.78, 8.94], "O62": [1.24, 6.83, 9.01], "O68": [7.82, 3.35, 8.52], "O69": [10.51, 3.19, 4.72], "O70": [3.5, 4.69, 3.86], "O71": [10.85, 8.31, 9.66], "O72": [2.7, 5.37, 1.29], "O74": [10.67, 12.03, 3.19], "O75": [7.69, 10.4, 0.39], "O76": [11.06, 3.75, 7.34], "O82": [0.17, 4.39, 2.54], "O84": [7.5, 0.4, 4.1], "Si85": [0.75, 2.8, 7.52], "Si92": [5.91, 0.63, 3.66], "Si96": [0.72, 3.03, 1.83], "Si98": [-0.87, 1.16, 3.8], "Si100": [11.14, 4.3, 5.77], "Si106": [6.31, 3.17, 2.12], "Si107": [3.34, 4.32, 2.32]}}, {"charge": "−1", "unpaired_electrons": 1, "carriers": "on or beside the defect", "lowest_of_the_charges_tried_at_fermi_levels": "above 4.47 eV", "formation_energy_in_r2scan_ev": 3.04, "correction_included_in_hse06_ev": 0.19, "bonds_of_the_added_Ti": "O at 1.73, O at 1.93, O at 2.03, O at 2.10 Å", "atoms_with_most_spin": [{"atom": "Ti108", "spin": 0.87}], "unpaired_electrons_tried_in_either_method": [1], "starts": {"HSE06": 2, "r²SCAN": 11}, "largest_force_ev_per_angstrom": 0.024, "relaxed_positions_of_atoms_that_moved_over_0.15_angstrom": {"Na1": [7.79, 5.51, 0.58], "Na2": [4.45, 6.25, 11.71], "Na3": [0.43, 5.81, 6.87], "Na4": [9.38, 5.2, 7.91], "Na5": [1.36, 4.63, 10.55], "Na6": [3.32, 4.37, 7.41], "Na7": [8.67, 5.25, 4.02], "Na8": [3.16, 1.33, 0.8], "Na9": [12.12, 12.0, 7.06], "Na10": [4.8, 8.3, 6.27], "Na12": [2.58, 6.64, 4.64], "Na13": [12.04, 1.9, -1.16], "Na14": [5.97, 3.26, 10.26], "Na18": [7.55, 7.31, 6.33], "Na19": [10.08, 3.98, -0.27], "Na20": [5.63, 5.17, 4.59], "Na21": [8.35, 1.39, 0.26], "Na24": [2.64, 2.65, 4.74], "O26": [0.35, 2.82, 0.36], "O27": [11.39, 6.84, 0.55], "O28": [0.76, 3.27, 5.9], "O30": [2.3, 2.93, 2.27], "O31": [3.35, 10.25, 2.19], "O32": [5.84, 1.54, 2.34], "O33": [4.79, 3.86, 1.73], "O34": [5.41, 0.27, 7.15], "O35": [6.9, 3.75, 3.47], "O36": [1.33, 4.03, 8.39], "O37": [7.51, 8.28, 2.12], "O38": [8.17, 9.18, 7.51], "O41": [4.99, 1.33, 4.78], "O42": [7.53, 4.98, 6.41], "O43": [0.04, 1.68, 2.74], "O45": [9.09, 1.45, 7.02], "O46": [3.17, 8.97, 4.88], "O47": [6.2, 6.0, 10.32], "O48": [7.23, 3.27, 0.85], "O50": [5.31, 9.83, 0.49], "O53": [6.1, 9.94, 3.46], "O54": [0.79, 10.84, 4.79], "O55": [10.41, 5.71, 5.71], "O56": [10.45, 9.65, 4.4], "O57": [10.98, 7.51, 3.02], "O58": [12.74, 9.47, 2.96], "O59": [3.79, 6.06, 9.33], "O60": [7.41, 0.78, 8.89], "O62": [1.25, 6.81, 9.04], "O64": [0.92, 8.96, 10.43], "O66": [9.53, 10.07, 1.98], "O68": [7.84, 3.35, 8.5], "O69": [10.48, 3.22, 4.75], "O70": [3.47, 4.7, 3.89], "O71": [10.86, 8.3, 9.66], "O72": [2.66, 5.37, 1.32], "O74": [10.61, 12.08, 3.24], "O75": [7.72, 10.4, 0.33], "O76": [11.01, 3.78, 7.39], "O80": [6.45, 9.8, 9.39], "O82": [0.12, 4.33, 2.58], "O83": [5.86, 7.13, 7.9], "O84": [7.47, 0.42, 4.1], "Si85": [0.7, 2.82, 7.59], "Si86": [5.43, 6.03, 8.94], "Si88": [7.38, 10.38, 8.15], "Si90": [4.17, 9.16, 1.36], "Si92": [5.89, 0.62, 3.65], "Si96": [0.68, 2.95, 1.9], "Si98": [-0.89, 1.1, 3.93], "Si99": [6.27, 10.65, 10.77], "Si100": [11.11, 4.32, 5.81], "Si104": [10.94, 6.21, 2.06], "Si106": [6.27, 3.17, 2.12], "Si107": [3.29, 4.32, 2.34], "Ti108": [2.23, 9.79, 3.68]}}, {"charge": "−2", "unpaired_electrons": 0, "carriers": "on or beside the defect", "formation_energy_in_r2scan_ev": 7.84, "correction_included_in_hse06_ev": 0.98, "bonds_of_the_added_Ti": "O at 1.71, O at 1.73, O at 2.10, O at 2.16, Si at 2.66 Å", "other_minima": [{"uncorrected_energy_over_this_in_hse06_ev": 0.36, "unpaired_electrons": 0}, {"uncorrected_energy_over_this_in_hse06_ev": 0.67, "unpaired_electrons": 2, "carriers": "some away from the defect"}], "unpaired_electrons_tried_in_either_method": [0, 2], "starts": {"HSE06": 3, "r²SCAN": 21}, "largest_force_ev_per_angstrom": 0.032, "relaxed_positions_of_atoms_that_moved_over_0.15_angstrom": {"Na1": [7.73, 5.51, 0.61], "Na3": [0.49, 5.79, 6.68], "Na5": [1.25, 4.67, 10.23], "Na8": [3.1, 1.26, 1.05], "Na9": [12.11, 12.0, 6.94], "Na11": [1.67, 8.78, 6.26], "Na12": [2.67, 6.7, 4.32], "Na13": [12.05, 1.93, -1.19], "Na14": [5.9, 3.24, 10.33], "Na18": [7.53, 7.27, 6.42], "Na19": [10.06, 4.02, -0.16], "Na22": [3.11, 1.05, 8.8], "Na23": [13.37, 8.2, 1.17], "Na24": [2.61, 2.16, 4.62], "O26": [0.41, 2.99, 0.26], "O28": [0.76, 3.18, 5.77], "O30": [2.31, 3.15, 2.2], "O31": [3.36, 11.27, 3.1], "O32": [5.79, 1.6, 2.5], "O34": [5.36, 0.32, 7.47], "O37": [7.72, 8.13, 2.15], "O39": [4.83, 1.32, 10.67], "O41": [5.12, 1.01, 4.96], "O43": [-0.06, 1.92, 2.6], "O44": [9.04, 8.29, 11.23], "O46": [3.28, 8.98, 4.75], "O47": [6.13, 5.85, 10.31], "O48": [7.19, 3.26, 0.92], "O50": [5.06, 9.95, 0.76], "O51": [12.56, 8.11, 5.05], "O52": [5.13, 7.8, 2.12], "O54": [0.92, 10.92, 4.6], "O55": [10.45, 5.69, 5.6], "O58": [12.84, 9.58, 2.86], "O66": [9.61, 10.07, 1.92], "O69": [10.46, 3.17, 4.73], "O70": [3.55, 4.48, 4.21], "O73": [6.47, 7.34, 4.41], "O74": [10.68, 12.11, 3.1], "O76": [11.05, 3.79, 7.33], "O80": [6.41, 9.75, 9.64], "O81": [3.29, 8.22, 0.19], "O83": [5.81, 7.06, 7.92], "Si85": [0.75, 2.79, 7.47], "Si90": [4.01, 8.95, 1.56], "Si91": [8.46, 9.19, 1.19], "Si92": [5.94, 0.53, 3.68], "Si95": [6.37, 8.22, 3.11], "Si96": [0.71, 3.14, 1.82], "Si98": [-0.83, 1.16, 3.79], "Si99": [6.1, 10.62, 11.01], "Si100": [11.12, 4.29, 5.73], "Si101": [11.84, 8.75, 3.81], "Si106": [6.28, 3.2, 2.24], "Si107": [3.36, 4.4, 2.62], "Ti108": [2.46, 9.88, 3.51]}}], "notes_on_the_results": {"warnings": ["HSE06 often shares a hole between two O in silica, as at five of our six sites of Al there, where spin resonance finds it on one."]}}